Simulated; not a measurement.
{"formula": "Cd4Se3S", "space_group": "Pmn2_1", "property": "point defect", "of": {"defect": "interstitial S"}, "method": {"name": "r²SCAN+rVV10 supercell at one k-point, searched from several starting structures in PBEsol, corrected for its size, and set against HSE06's band edges", "program": "VASP 6.6.1, with our DFT code for the band edges and the permittivity, and pydefect 0.10.1 for the correction", "known_error": "This sort of defect wasn't checked systematically, but donors' levels deeper than 0.1 eV were 0.4 eV from measured ones on average, and anion vacancies' 0.6 eV; formation energies were 0.5 eV off for Schottky and Frenkel pairs, nearly all in halides, and a like calculation of neutral oxygen vacancies was 0.8 eV off."}, "notes": ["Charges from +2 to −2 were calculated, in a supercell of 48 atoms whose images lie 10.2 Å apart. There, at one mean-value k-point, away from Γ, VASP relaxed 16 defect structures with PBEsol, and then, with r²SCAN+rVV10, the best at each charge that the defect held. A relaxation stops, often at its first step in the second functional, once it is predicted to gain under 4 meV more in the first or 8 meV in the second, and that gain is counted. One that runs out of steps may have up to 50 meV left. The size correction (after Kumagai and Oba) uses a static permittivity of 9.2 to 9.8 by axis.", "Each charge's spin was chosen in PBEsol, at a k-point that splits degenerate levels, so a higher one may be the true one. Only its likeliest places were calculated, so a lower one may have been missed. Only the nearest neighbours are listed, so longer bonds may be left out.", "The remaining notes are on the crystal's structure and ground state.", "The gap in r²SCAN+rVV10 is typically 20 to 30% too narrow, by our tests."], "structure": {"cell": {"a": 8.544, "b": 7.399, "c": 6.966}, "sites": [["Cd", "2a", 0, 0.1551, 0], ["Cd", "2a", 0, 0.83, 0.4846], ["Cd", "4b", 0.2437, 0.6707, 0.0009], ["Se", "2a", 0, 0.1633, 0.6203], ["Se", "4b", 0.2491, 0.3324, 0.1211], ["S", "2a", 0, 0.8316, 0.1202]], "relaxed_in": "r²SCAN+rVV10", "starting_structure": "a calculated one from the Alexandria database"}, "values": {"host_band_gap_eV": 1.72, "stable_charges": [1, 0], "transition_levels": [{"charges": "+1/0", "above_valence_band_eV": 0.39, "below_conduction_band_eV": 1.33}], "formation_energy_with_fermi_level_at_valence_band_top_eV": {"+2": 1.2, "+1": 1.04, "0": 1.43, "-1": 3.79, "-2": 5.36}, "formation_energy_with_fermi_level_in_mid_gap_eV": 1.43, "growth_for_these_energies": {"favours_the_defect": "most", "chemical_potentials_from_elements_at_0_K_eV": {"S": -0.12}, "in_equilibrium_with": ["elemental Se", "solid CdS from the Materials Project"]}, "opposite_growth": {"chemical_potentials_from_elements_at_0_K_eV": {"S": -1.57}, "in_equilibrium_with": ["elemental Cd", "solid CdSe from the Materials Project"], "adds_to_formation_energy_eV": 1.45}, "unpaired_electrons": {"+1": 1, "0": 0}, "capture_of_a_carrier": {"charge_before": 1, "captures": "electron", "zero_phonon_line_eV": 1.33, "relaxation_energy_eV": 0.33, "mean_phonon_energy_meV": 20, "huang_rhys_factor": 16.6, "classical_barrier_to_nonradiative_capture_eV": 0.76, "emission_peak_if_radiative_eV": 1.0, "emission_width_at_300_K_eV": 0.31}}, "ground_state": {"method": "r²SCAN+rVV10", "program": "our DFT code", "energy_above_hull_meV_per_atom": 2, "magnetic_order": "none"}, "notes_on_the_results": {"notes": ["Aligned by the mean electrostatic potential, HSE06's valence-band top lies 0.29 eV below r²SCAN+rVV10's, and its conduction-band bottom 0.25 eV above r²SCAN+rVV10's, whose gap is 1.19 eV with the supercell's settings. Unless it is said below, a deep level stays put while those edges move, so its depth changes by that edge's shift.", "No negative state was found to be stable in the gap (though the crossing (0/−2) lies only 0.24 eV inside the conduction band).", "At a charge of 0, it has 1 Se at 2.25 Å and 2 Cd at 2.50 to 2.57 Å, and one Se atom has moved 1.2 Å away from it. At a charge of +1, with one unpaired electron and 69% of the atoms' spin on one S and one Se, it has 1 Se at 2.20 Å and 1 Cd at 2.55 Å, and one Se atom has moved 1.1 Å away from it.", "At a charge of +2 it or the atoms near it can rearrange, but the best such structure that was found misses being stable by 0.16 eV where it comes nearest: it has 1 S at 2.09 Å and 1 Se at 2.28 Å, and one S atom has moved 0.9 Å off its site.", "These energies put the crystal 2 meV per atom above its competing phases of other formulas, which is within the functional's error, so it is taken as level with them, which narrows the chemical potentials' range or fixes them. From its element at 0 K, whatever else that would form, it costs 0.12 eV less.", "At a charge of +1 the defect can capture an electron from the conduction-band bottom, which frees 1.33 eV. The atoms then move, by 5.7 amu^½ Å in mass-weighted distance, and give 0.33 eV to phonons, so the emission peaks at 1.00 eV. Of that relaxation, 0.10 eV is the correction for the cell's size, mostly for the ions' polarisation beyond it. The motion and its forces are only those within the cell. By the forces that set off that motion, the phonons' mean energy is 20 meV, and so the Huang–Rhys factor is 17. That makes the band 0.19 eV wide at half its height in the cold, and 0.31 eV at 300 K. The two states' parabolas cross 0.76 eV up, which is the classical barrier to capture without light. Any error in HSE06's gap passes into these energies. Stiff modes rule the phonons' mean energy, so the Huang–Rhys factor is a lower bound. In our tests in GaN, this method's emission peaks were 0.15 to 0.9 eV too low."]}, "run_times": {"this_property": ["Our DFT code, r²SCAN single point, 2 runs (16 atoms): 14 s (24 k-points) and 53 s (96 k-points) on 4 vCPUs (AMD EPYC).", "Our DFT code, r²SCAN single point with band energies (16 atoms, 24 k-points, bands at 54 k-points): 22 s on 16 vCPUs (AMD EPYC).", "Our DFT code, r²SCAN single point with band energies, 2 runs (16 atoms, bands at 4 k-points): 22 s (24 k-points) and 43 s (54 k-points) on 4 vCPUs (AMD EPYC).", "Our DFT code, HSE06 single point (16 atoms, 36 k-points): 3.8 min on 16 vCPUs (AMD EPYC).", "Our DFT code, r²SCAN DFPT Γ-point phonons, permittivity and Born charges with their ground state (16 atoms, 54 k-points, 250-point k-mesh for the density and further k-points of its own for the field's response): 6.5 min on 16 vCPUs (AMD EPYC).", "pydefect, finite-size charge corrections, 16 runs: 2 to 3 s each on 4 vCPUs, summing to 35 s.", "Its runs, timed or not, include those on the perfect crystal, and any on an element, but not those behind its hull of competing phases."]}}